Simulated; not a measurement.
{"formula": "Sc3CSe", "space_group": "Cmcm", "property": "electric field gradients and quadrupole couplings", "method": {"name": "r²SCAN", "program": "our DFT code", "known_error": "In our tests on 74 crystals, none a known magnet or with a U, 83 quadrupole couplings lay typically 10% from the measured ones, but small ones can be far off, and in four salts with nearly degenerate d orbitals Fe's Mössbauer splittings were mostly 1.6 to 3 times too large."}, "notes": ["The gradients are for atoms at rest. Vzz is the tensor's principal value of largest size. A coupling is the size of eQVzz/h, for the isotope's tabulated quadrupole moment Q (Stone, IAEA, INDC(NDS)-0833, 2021). A site's number counts its element's sites in the structure's order.", "The gradients are those of the magnetic state, whose order, uneven filling of the orbitals or slight distortion can give a site a gradient or an asymmetry that the structure's symmetry forbids. Where it makes a site's atoms differ, the largest is given. An NQR line leaves out the hyperfine field of that order, which would split it."], "caution": "Some of these results are doubtful; see the notes after them.", "values": {"sites": {"Sc1": {"Vzz_1e21_V_per_m2": -7.72, "asymmetry": 0.7, "Vzz_axis": "along c", "isotope": "45Sc", "quadrupole_coupling_size_MHz": 41.1, "highest_NQR_line_MHz": 8.34}, "Sc2": {"Vzz_1e21_V_per_m2": 2.99, "asymmetry": 0.7, "Vzz_axis": "at 85° to its shortest bond (to C)", "isotope": "45Sc", "quadrupole_coupling_size_MHz": 15.9, "highest_NQR_line_MHz": 3.23}, "C": {"Vzz_1e21_V_per_m2": 0.55, "asymmetry": 0.75}, "Se": {"Vzz_1e21_V_per_m2": -8.69, "asymmetry": 0.53}}}, "structure": {"cell": {"a": 3.519, "b": 11.265, "c": 8.697}, "sites": [["Sc", "4c", 0, 0.0574, 0.25], ["Sc", "8f", 0, 0.3748, 0.0498], ["C", "4a", 0, 0, 0], ["Se", "4c", 0, 0.7468, 0.25]], "relaxed_in": "r²SCAN", "starting_structure": "a guess, made by putting other elements into another crystal's structure, and relaxing or resizing it with learned potentials"}, "ground_state": {"method": "r²SCAN", "program": "our DFT code", "energy_above_hull_meV_per_atom": 18, "magnetic_order": "ferromagnetic", "kind_of_order_is_decided_in_this_method": false}, "repeats": [{"of": "a calculation of field gradients", "report": ["Electric field gradients at Sc, by VASP in r²SCAN, for the crystal at rest. Vzz is the tensor's principal value of largest size, in 10²¹ V/m², and η its asymmetry. C_Q is the size of eQVzz/h, for ⁴⁵Sc, which has spin 7/2 and Q = −220 mb. Every atom is held where it was in our DFT code's calculation of the field gradients.", "Sc1: Vzz = −8.42 along c and η = 0.63, so ⁴⁵Sc has C_Q = 44.8 MHz and its highest NQR line at 9.20 MHz.", "Sc2: Vzz = +3.51 at 86° to its shortest bond (to C) and η = 0.60, so ⁴⁵Sc has C_Q = 18.7 MHz and its highest NQR line at 3.85 MHz.", "Of these sites Sc1 counts, since its gradient is the largest.", "Vzz at other sites: C +0.51, Se −8.67.", "In our tests in r²SCAN, gradients of over 10²¹ V/m² differed between the two codes by 2.5% in the median, and by 14% or more at one site in ten.", "The number of sites follows from the structure, which the repeat holds, so it isn't checked."]}], "notes_on_the_results": {"notes": ["At Sc2, a coarser mesh of k-points changes the gradient by 10%.", "At C and Se, a coarser mesh of k-points may change the gradient by up to a quarter, or by 0.04 × 10²¹ V/m² where it is small.", "The remaining notes are on the crystal's structure and ground state.", "The magnetic order is undecided, since the lowest states are too close to rank with confidence. DFT often gives a metal weak moments that the real one lacks, so this one's may not be real."]}, "run_times": {"this_property": ["Our DFT code, r²SCAN single point with electric field gradients, 2 runs (10 atoms, spin-polarised): 69 s (1,080 k-points) and 2.6 min (2,304 k-points) on 16 vCPUs (AMD EPYC)."]}}